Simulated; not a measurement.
{"formula": "BaSr3Ag2", "space_group": "C2/m", "property": "plasma frequency and Fermi velocity", "method": {"name": "r²SCAN", "program": "The DFT code and BoltzTraP2 26.3.1", "known_error": "In our tests on 28 metals, its plasma frequencies missed the measured ones by 13% in the median and were mostly too high, most of all in the magnets Fe and FeSn, at 1.7 and 2.6 times the measured."}, "notes": ["BoltzTraP2 interpolated the bands from 2431 irreducible k-points. The sums over the Fermi surface are at 300 K, without spin–orbit coupling. The plasma frequency is Drude's, unscreened. All electrons are taken to have one mean free path λ, which isn't calculated. Correlations that make electrons heavier are left out.", "These are the figures of the magnetic order that is given, and can change much with that order."], "values": {"plasma_frequency_eV": 2.14, "rms_fermi_velocity_1e5_m_per_s": 3.28, "resistivity_times_mean_free_path_1e-16_ohm_m2": 38.7, "lowest_plasma_frequency_eV": 2.03, "highest_plasma_frequency_eV": 2.33, "resistivity_times_mean_free_path_along_best_axis_1e-16_ohm_m2": 34.7, "resistivity_times_mean_free_path_along_worst_axis_1e-16_ohm_m2": 43.3, "spin_polarisation_of_current_percent": 15}, "structure": {"cell": {"a": 18.9, "b": 4.725, "c": 13.608, "beta": 123.38}, "sites": [["Ba", "4i", 0.153, 0, 0.2428], ["Sr", "4i", 0.1563, 0, 0.7496], ["Sr", "4i", 0.4136, 0, 0.063], ["Sr", "4i", 0.4147, 0, 0.5562], ["Ag", "4i", 0.2321, 0, 0.5453], ["Ag", "4i", 0.2333, 0, 0.0452]], "relaxed_in": "r²SCAN", "starting_structure": "a calculated one from the Alexandria database"}, "ground_state": {"method": "r²SCAN", "program": "dft", "energy_above_hull_meV_per_atom": null, "magnetic_order": "ferrimagnetic", "kind_of_order_is_decided_in_this_method": false}, "notes_on_the_results": {"notes": ["The plasma frequency is 2.33 eV at 17° from the normal to the bc plane, 2.05 along b and 2.03 at 17° from c, with a root mean square of 2.14.", "The resistivity times λ is 34.7 × 10⁻¹⁶ Ω m² at 11° from the normal to the bc plane, 39.1 at 11° from c and 43.3 along b, with a harmonic mean of 38.7.", "The mean plasma frequency is 1.62 eV for the majority spin and 1.39 eV for the minority spin, which add in squares. In these sums the two spins have 0.34 and 0.35 states per eV and atom, with root-mean-square velocities of 3.52 and 3.02 × 10⁵ m/s. With one relaxation time, the current's spin polarisation is 15%, in favour of the majority spin.", "The remaining notes are on the crystal's structure and ground state.", "The magnetic order is undecided, since the lowest states are too close to rank with confidence. The spin density's absolute value adds up to 1.38 μB per formula unit, and the moments within atomic spheres, without their signs, to 0.06. Before it's relaxed, this state lies 7.3 meV per atom below the one without spin. Another pattern of the spins is too close in energy to rank, so the pattern is in doubt, and with it the bands near the Fermi level. DFT often gives a metal weak moments that the real one lacks, so this one's may not be real.", "The lowest antiferromagnetic state lies 0.5 meV per atom above this one, with the full k-points and before either is relaxed.", "The energy above the hull has no value, since the competing phases weren't searched for spins that no one atom holds, which could lower them too."]}, "run_times": {"this_property": ["r²SCAN single point with band energies (12 atoms, 270 k-points, bands at 51 k-points, spin-polarised): 15 min on 4 vCPUs (Intel Xeon).", "r²SCAN single point with band energies, 12 runs (12 atoms, 270 k-points, spin-polarised): from 1.8 min (bands at 119 k-points) to 7.3 min (bands at 607 k-points) on 16 vCPUs (Intel Xeon), summing to 41 min.", "BoltzTraP2, band interpolation and Boltzmann transport, 5 runs (12 atoms): from 3 s (17 bands, 319 irreducible k-points) to 32 s (17 bands, 2,431 irreducible k-points) on 4 vCPUs, summing to 55 s.", "Together these used 12 vCPU-hours."]}}